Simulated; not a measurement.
{"formula": "C5H11CoNO7S", "space_group": "P2_1", "property": "orbital make-up of the electronic states", "method": {"name": "r²SCAN+rVV10, with Löwdin's projections of the states", "program": "our DFT code", "known_error": "In our tests on 61 crystals, our DFT code and VASP agreed within 0.05 eV on a centre and 1 point on a share nine times in ten, but another choice of orbitals often changes a share by 10 to 60% of itself, and typically moves a centre by 0.1 eV, or by 0.3 for an early metal's d and 0.7 for a metal's p."}, "notes": ["Our DFT code projects the states on free atoms' orbitals, made orthogonal by Löwdin's method, and our own script averages over energy, so counts and shares are approximate.", "A shell's centre is the mean energy of the middle 80% of its filled states, over all its element's atoms, and its marks are the means around their 10% and 90% points. Its count includes its share of the bonds, so a formally empty shell has one too.", "Energies are from the valence-band top, and states are counted down to −12 eV. A shell may have gaps between its marks, so its centre is a mean and needn't be a level. Weight in a distant band can pull a mark far out, and the centre too.", "The shares of the highest filled and the lowest empty state are means over any states that are degenerate with them. Those within 0.3 eV can differ, since a flatter band nearby can outweigh that state.", "The rest of the states lies in shells that aren't named, such as most elements' outer s, or in no orbital, as between the atoms. Most metals' empty p shells aren't projected on, so their neighbours' counts and shares take in part of that weight.", "The remaining notes are on the crystal's structure and ground state.", "Without a U, the gap in r²SCAN+rVV10 of a compound with moments on an open d shell can be several times too narrow.", "r²SCAN+rVV10 can choose the wrong magnetic order, or give one to a crystal that really has none."], "caution": "Some of these results are doubtful; see the notes after them.", "structure": {"cell": {"a": 5.178, "b": 9.645, "c": 9.56, "beta": 103.63}, "sites": [["N", "2a", 0.1662, -0.0008, 0.229], ["H", "2a", 0.0626, 0.7061, 0.1552], ["H", "2a", 0.0244, 0.9828, 0.0056], ["H", "2a", 0.2186, 0.3472, 0.2452], ["H", "2a", 0.2618, 0.1122, 0.7122], ["H", "2a", 0.3245, 0.9509, 0.2028], ["H", "2a", 0.2688, 0.6459, 0.284], ["H", "2a", 0.3852, 0.2442, 0.1383], ["H", "2a", 0.3854, 0.9349, 0.6026], ["H", "2a", 0.4704, 0.1157, 0.3604], ["H", "2a", 0.4576, 0.34, 0.4874], ["H", "2a", 0.5362, 0.5329, 0.1696], ["Co", "2a", 0.019, 0.8684, 0.3714], ["C", "2a", 0.0419, 0.5232, 0.9019], ["C", "2a", 0.1097, 0.1571, 0.4239], ["C", "2a", 0.2273, 0.2458, 0.1963], ["C", "2a", 0.2601, 0.1284, 0.3065], ["C", "2a", 0.3107, 0.4598, 0.8983], ["O", "2a", 0.0473, 0.5685, 0.5487], ["O", "2a", 0.1652, 0.2718, 0.4897], ["O", "2a", 0.0883, 0.6856, 0.258], ["O", "2a", 0.3246, 0.3864, 0.7903], ["O", "2a", 0.3643, 0.8677, 0.5228], ["O", "2a", 0.4285, 0.0615, 0.7279], ["O", "2a", 0.5036, 0.4865, 1.0003], ["S", "2a", 0.0944, 0.7118, 0.9231]], "relaxed_in": "r²SCAN+rVV10", "starting_structure": "a measured one from the Crystallography Open Database"}, "values": {"filled_shells": {"N 2p": {"electrons_per_atom": 3.7, "centre_eV": -6.37, "lower_mark_eV": -9.9, "upper_mark_eV": -2.4}, "H 1s": {"electrons_per_atom": 0.5, "centre_eV": -7.91, "lower_mark_eV": -10.3, "upper_mark_eV": -4.3}, "Co 3d": {"electrons_per_atom": 7.2, "centre_eV": -1.87, "lower_mark_eV": -5.1, "upper_mark_eV": -0.1}, "C 2p": {"electrons_per_atom": 2.3, "centre_eV": -6.93, "lower_mark_eV": -10.1, "upper_mark_eV": -3.6}, "O 2p": {"electrons_per_atom": 4.9, "centre_eV": -5.37, "lower_mark_eV": -9.3, "upper_mark_eV": -2.6}, "S 3p": {"electrons_per_atom": 3.9, "centre_eV": -3.58, "lower_mark_eV": -7.4, "upper_mark_eV": -1.5}}, "shares_within_0.3_eV_of_the_valence_band_top_percent": {"Co 3d": 91, "O 2p": 6, "C 2p": 1, "the rest": 1}, "shares_within_0.3_eV_of_the_conduction_band_bottom_percent": {"Co 3d": 92, "O 2p": 4, "C 2p": 2, "the rest": 1}, "shares_of_the_highest_filled_state_percent": {"Co 3d": 88, "O 2p": 9, "C 2p": 1, "N 2p": 1, "the rest": 1}, "shares_of_the_lowest_empty_state_percent": {"Co 3d": 92, "O 2p": 3, "C 2p": 3, "the rest": 1}, "other_spins_edge_below_the_valence_band_top_eV": 0.37, "other_spins_edge_above_the_conduction_band_bottom_eV": 1.29, "top_and_bottom_have_opposite_spins": false}, "ground_state": {"method": "r²SCAN+rVV10", "program": "our DFT code", "energy_above_hull_meV_per_atom": 138, "magnetic_order": "ferromagnetic", "kind_of_order_is_decided_in_this_method": false}, "notes_on_the_results": {"notes": ["What a shell has below the lowest energy that is counted, as in the 2s bands of N, O and F, is left out, so its count can be short. That limit may run through a band here, so the marks and centres of H 1s and C 2p may depend on it.", "The remaining notes are on the crystal's structure and ground state.", "The crystal's relaxation moved far from the starting structure.", "Its volume ends 6% smaller than in the measured structure from which it began. The calculation leaves out thermal and zero-point expansion.", "The magnetic order is undecided, since the lowest states are too close to rank with confidence."]}, "run_times": {"this_property": ["Our DFT code, r²SCAN+rVV10 single point with density of states (52 atoms, 45 k-points, 396-point k-mesh for the density of states, spin-polarised): 6.3 min on 16 vCPUs (AMD EPYC)."]}}